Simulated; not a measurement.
{"formula": "EuOF", "space_group": "R-3m", "property": "dielectric response", "method": {"name": "r²SCAN finite displacements for the vibrations and the Born charges, by forces and Berry phases, and HSE06 perturbation theory for the electronic permittivity, at 0 K, in its magnetic order", "program": "dft", "known_error": "In our tests of this method on magnetic insulators in which HSE06 gave a value, most of them with a U, the electronic permittivity was typically 5% from the measured one (12 crystals, whose mean errors reached 10%), and the static one typically 7% (15, many measured at room temperature, whose mean errors reached 21%)."}, "notes": ["Perturbation theory here doesn't take r²SCAN with spin, so the electronic permittivity is HSE06's, on the same structure. In our tests HSE06's electronic permittivity was 5% below the measured one in MnO, but 20 and 51% above it in two compounds of Eu.", "The indices and the reflectance, at normal incidence, hold well below the gap and above the vibrations, and the polarisability is by Clausius and Mossotti's relation. A single permittivity is a mean over directions, and the single index and the reflectance follow from the mean electronic permittivity. The principal indices are listed lowest first, and the birefringence is their spread.", "Tensors have x along a and y in the plane of a and b, and a Born tensor is that of the atom at its site's listed position, with a row for each direction of the field.", "The listed frequencies are harmonic, at Γ and transverse, with each degenerate set given once. Stability away from Γ wasn't calculated.", "The remaining notes are on the crystal's structure and ground state.", "r²SCAN puts Eu's filled 4f levels too high, which narrows the gap of a compound of divalent Eu or closes it, and its volume can be 5% too small. It also binds trivalent Eu too weakly, by about 0.6 eV for each Eu atom beyond its usual error, in our test against measurement.", "Beside the open 4f shell of trivalent Ce, Eu or Yb, the gap in r²SCAN usually opens at the 4f levels, and was 4 to 8 times too narrow in our tests on five oxides.", "r²SCAN can choose the wrong magnetic order, or give one to a crystal that really has none."], "caution": "Some of these results are doubtful; see the notes after them.", "structure": {"cell": {"a": 3.892, "c": 19.261}, "sites": [["Eu", "6c", 0, 0, 0.2421], ["O", "6c", 0, 0, 0.1224], ["F", "6c", 0, 0, 0.3705]], "relaxed_in": "r²SCAN", "starting_structure": "a calculated one from the Materials Project"}, "values": {"static_permittivity": 11.2, "electronic_permittivity": 3.32, "ionic_permittivity": 7.85, "refractive_index": 1.82, "principal_refractive_indices": [1.781, 1.843, 1.843], "birefringence": 0.062, "reflectance_below_the_gap": 0.085, "electronic_polarisability_Å3_per_formula_unit": 4.39, "static_permittivity_tensor": [[11.3, 0, 0], [0, 11.3, 0], [0, 0, 11.0]], "electronic_permittivity_tensor": [[3.4, 0, 0], [0, 3.4, 0], [0, 0, 3.17]], "born_charges_e": [{"site": "Eu", "mean": 3.6, "tensor": [[3.71, 0, 0], [0, 3.71, 0], [0, 0, 3.39]]}, {"site": "O", "mean": -2.13, "tensor": [[-2.46, 0, 0], [0, -2.46, 0], [0, 0, -1.47]]}, {"site": "F", "mean": -1.47, "tensor": [[-1.24, 0, 0], [0, -1.24, 0], [0, 0, -1.92]]}], "infrared_active_frequencies_cm-1": [231, 237, 371, 432], "permittivity_that_each_adds": [3.46, 2.52, 1.78, 0.09], "other_optical_frequencies_cm-1": [107, 188, 288, 315, 407, 427], "highest_polar_longitudinal_frequency_cm-1": 547}, "ground_state": {"method": "r²SCAN", "program": "dft", "energy_above_hull_meV_per_atom": 0, "magnetic_order": "antiferromagnetic", "kind_of_order_is_decided_in_this_method": false}, "notes_on_the_results": {"notes": ["Of the 7.85 that the ions add to the mean permittivity, 3.46 comes from the vibration at 231 cm⁻¹ (kinetic energy 82% F and 14% Eu), 2.52 from that at 237 cm⁻¹ (75% F and 16% Eu) and 1.78 from that at 371 cm⁻¹ (88% O). The polar vibrations' mean frequency, weighted by what each adds and taken over inverse squares, is 252 cm⁻¹.", "The lowest optical vibration's kinetic energy is 96% Eu, and the highest one's 82% O and 15% F.", "Where the gap without exact exchange is narrow or closed, as it is here, HSE06's electronic permittivity can be far off.", "The structure's symmetry forbids piezoelectricity.", "For comparison, the crystal was relaxed again and calculated wholly in PBEsol, with a U of 8.8 eV on Eu. Its volume there is 1.6% smaller. Its gap on the k-mesh is then 2.89 eV. That gives a mean electronic permittivity of 3.65 and a static one of 12.9, with the lowest vibration at 104 cm⁻¹. That relaxation, and any run in PBEsol with phonons or Berry phases, count in this record's times, but not in its values.", "The remaining notes are on the crystal's structure and ground state.", "Its Eu has a moment of about 6 μB, which marks it as trivalent, or nearly so. The real trivalent ion has no moment in its ground state, since its orbital moment, which is left out here, cancels its spin. r²SCAN also puts its one empty majority-spin 4f level at or just above the Fermi level, which closes any real gap or makes it far too narrow.", "The magnetic order is undecided, since the lowest states are too close to rank with confidence.", "The gap depends on the order: in r²SCAN and on the same k-points, another state, with a net moment of 6.0 μB per formula unit, has a gap that is 0.15 eV narrower."]}, "run_times": {"this_property": ["r²SCAN finite-difference Γ-point phonons with their ground state (12 atoms, 256 k-points, spin-polarised): 5.2 min on 16 vCPUs (Intel Xeon).", "r²SCAN single point with Berry-phase polarisation, 7 runs (12 atoms, 10×10×10 k-mesh, spin-polarised): 49 s to 2.5 min each on 16 vCPUs, summing to 11 min.", "HSE06 single point (12 atoms, 64 k-points, spin-polarised): 32 s on 16 vCPUs (Intel Xeon).", "HSE06 DFPT permittivity and Born charges with their ground state (12 atoms, 64 k-points, further k-points of its own for the field's response, spin-polarised): 4.1 min on 32 vCPUs (Intel Xeon).", "PBEsol+U single point, 5 runs (12 atoms, spin-polarised): from 6 s (49 k-points, light settings) to 12 s (256 k-points) on 4 vCPUs (AMD EPYC), summing to 41 s.", "PBEsol+U search for the lowest filling of the orbitals, 2 runs (12 atoms, 16 k-points, spin-polarised, light settings): 5 to 10 s each on 4 vCPUs (AMD EPYC).", "PBEsol+U relaxation (12 atoms, 64 k-points, spin-polarised, 6 steps): 15 s on 4 vCPUs (AMD EPYC).", "PBEsol+U single point with band energies (12 atoms, 256 k-points, bands at 60 k-points, spin-polarised): 11 s on 16 vCPUs (AMD EPYC).", "PBEsol+U single point with band energies (12 atoms, 256 k-points, bands at 18 k-points, spin-polarised): 14 s on 4 vCPUs (AMD EPYC).", "PBEsol+U DFPT Γ-point phonons, permittivity and Born charges with their ground state (12 atoms, 98 k-points, spin-polarised): 9.3 min on 16 vCPUs (Intel Xeon).", "Together these used 9.3 vCPU-hours."]}}